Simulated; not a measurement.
{"formula": "Na2Sr3US6", "space_group": "C2/m", "property": "magnetic ordering temperature, exchange couplings and magnons", "method": {"name": "r²SCAN linear response, with a classical Monte Carlo", "program": "The DFT code and UppASD 6.0.2", "known_error": "Our tests had too few crystals with such spins to give its error."}, "notes": ["These values belong to the calculated collinear order, which may well not be the real one, and another order would have others.", "The spins are turned slightly, with all the electrons free to relax, and the energy is mapped on E = −Σ J e·e over pairs of unit vectors, so a positive J favours parallel spins.", "The response is on a k-mesh of 60 points, with 252 empty bands and a smearing of 0.05 eV.", "The Curie–Weiss temperature is much rougher than an ordering temperature, and can have the wrong sign where couplings compete.", "With the same couplings, quantum spins S would have mean-field and Curie–Weiss temperatures (S + 1)/S times as large as these classical ones.", "The remaining notes are on the crystal's structure and ground state.", "A partly filled 5f shell has several states in r²SCAN, and a calculation can end in one that is up to 0.1 eV per atom above the lowest, with another gap and another ranking of the magnetic orders.", "The ground state's moments on uranium are the spins alone, without the orbital moments that spin–orbit coupling brings. The real moments on uranium, and their order, may be quite different, or they may vanish.", "r²SCAN puts the filled 5f levels of uranium too high and the empty ones too low, so the real gap may be much wider than r²SCAN's.", "r²SCAN+rVV10 can choose the wrong magnetic order, or give one to a crystal that really has none."], "caution": "Some of these results are doubtful; see the notes after them.", "structure": {"cell": {"a": 7.182, "b": 12.431, "c": 7.118, "beta": 109.43}, "sites": [["Na", "4g", 0, 0.1657, 0], ["Sr", "2c", 0, 0, 0.5], ["Sr", "4h", 0, 0.3275, 0.5], ["U", "2b", 0, 0.5, 0], ["S", "4i", 0.2683, 0, 0.2363], ["S", "8j", 0.2367, 0.3428, 0.2368]], "relaxed_in": "r²SCAN+rVV10", "starting_structure": "a calculated one from the Alexandria database"}, "values": {"neel_temperature_K": null}, "ground_state": {"method": "r²SCAN+rVV10", "program": "dft", "energy_above_hull_meV_per_atom": 31, "magnetic_order": "antiferromagnetic"}, "notes_on_the_results": {"notes": ["Because of the f moments of U, none of the figures below is given as a value.", "In this calculation it is an insulator. Its spins are U 2.00 μB, with what they induce around them. Spin–orbit coupling is left out, and the functional describes the f moments of U badly, so what follows may be far from the truth.", "The chief couplings in meV, each with the first atom's number of such neighbours and how their spins lie: U–U −0.02 (2 at 7.12 Å, opposed), +0.06 (2 at 7.18 Å, opposed), +0.01 (4 at 7.18 Å, half opposed), +0.14 (2 at 8.26 Å, parallel), +0.05 (4 at 9.23 Å, half opposed).", "All of one atom's couplings add up to: U +0.18 meV. In such a sum each counts as positive where it favours this order. The model fades them out between 7 and 14 Å, and each sum is of the faded ones, though the chief couplings are given whole. Pairs that the crystal's symmetry relates have different couplings in this order, which no Heisenberg model on a rigid lattice would give. The couplings are therefore averaged, and then add up to: U +0.17 meV. In the model, parallel spins lie 0.17 meV per spin below this order, with the structure held.", "Cooled in UppASD, the model ends in another collinear order, 0.17 meV per spin below this order. That gain is 65.9% of the cooled state's energy. In that state the U–U pairs at 7.18 Å that are opposed in this order have a mean cosine of +1.00, and the U–U pairs at 9.23 Å that are opposed in this order have a mean cosine of +1.00. That is for the averaged couplings. With those that were calculated, a small turn lowers this order's energy markedly, so a canted state or another order may lie lower.", "In a classical Monte Carlo (UppASD) the cooled state orders at 1.4 K, against 1.9 K in mean field. That state isn't the collinear order that was calculated. Couplings from small turns may not hold so far from the calculated order, so they suggest only that turning some spins would lower it. The order's stiffness depends on distant couplings, which fade out of the model between 7 and 14 Å, so the Monte Carlo's figure is rough. The Curie–Weiss temperature is +1.9 K for these classical spins.", "In our tests this response put near neighbours' couplings up to about 4 meV too far in favour of the order that it started from. With couplings as weak as these, that can decide whether the order is stable, and raise its temperature and its magnons' energies and speeds."]}, "run_times": {"this_property": ["r²SCAN single point (24 atoms, 32 k-points, spin-polarised, light settings): 17 s on 16 vCPUs (Intel Xeon).", "r²SCAN single point with exchange couplings (24 atoms, 60 k-points, spin-polarised): 19 min on 32 vCPUs (Intel Xeon).", "UppASD, classical Heisenberg Monte Carlo temperature scan with the model's ground state (2 spins and 34 couplings per cell, supercells of some thousands of spins): 25 s on 16 vCPUs (AMD EPYC).", "Together these used 10 vCPU-hours."]}}